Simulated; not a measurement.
{"formula": "ScMgZn3", "space_group": "Cmcm", "property": "orbital make-up of the electronic states", "method": {"name": "r²SCAN, with Löwdin's projections of the states", "program": "our DFT code", "known_error": "In our tests on 61 crystals, our DFT code and VASP agreed within 0.05 eV on a centre and 1 point on a share nine times in ten, but another choice of orbitals often changes a share by 10 to 60% of itself, and typically moves a centre by 0.1 eV, or by 0.3 for an early metal's d and 0.7 for a metal's p."}, "notes": ["Our DFT code projects the states on free atoms' orbitals, made orthogonal by Löwdin's method, and our own script averages over energy, so counts and shares are approximate.", "A shell's centre is the mean energy of the middle 80% of its filled states, over all its element's atoms, and its marks are the means around their 10% and 90% points. Its count includes its share of the bonds, so a formally empty shell has one too.", "In our tests against measurement (in arXiv:1505.05245 and arXiv:2007.11150), r²SCAN put the d states of Zn and Cd 1.6 to 3.2 eV too high.", "Energies are from the Fermi level, and states are counted down to −17 eV. A shell may have gaps between its marks, so its centre is a mean and needn't be a level. Weight in a distant band can pull a mark far out, and the centre too.", "Densities of states are of both spins, and are converged to about 5%, except beside narrow peaks and in dips. Those at the Fermi level are averaged over about 0.1 eV, so beside a steep edge they take in its tail.", "The d shell of Sc is wide enough to take in part of the neighbours' states, so its weight in the filled states and at the Fermi level can be too high."], "caution": "Some of these results are doubtful; see the notes after them.", "values": {"filled_shells": {"Sc 3d": {"electrons_per_atom": 2.3, "centre_eV": -1.69, "lower_mark_eV": -5.4, "upper_mark_eV": -0.2}, "Zn 3d": {"electrons_per_atom": 10.0, "centre_eV": -7.48, "lower_mark_eV": -7.9, "upper_mark_eV": -7.0}}, "states_at_the_fermi_level_per_eV_per_atom": 0.47, "mean_states_per_eV_per_atom_in_ranges_from_the_fermi_level": {"−1.5 to 0 eV": 0.45, "−0.3 to 0 eV": 0.47, "0 to 0.3 eV": 0.48, "0 to 1.5 eV": 0.46}, "shares_at_the_fermi_level_percent": {"Sc 3d": 50, "Zn 3d": 1, "the rest": 48}, "states_at_the_fermi_level_per_eV_per_atom_of_its_element": {"Sc 3d": 1.18, "Zn 3d": 0.011}}, "structure": {"cell": {"a": 3.169, "b": 25.23, "c": 4.341}, "sites": [["Sc", "4c", 0, 0.0739, 0.25], ["Mg", "4c", 0, 0.7851, 0.25], ["Zn", "4c", 0, 0.3781, 0.25], ["Zn", "4c", 0, 0.476, 0.25], ["Zn", "4c", 0, 0.6724, 0.25]], "relaxed_in": "r²SCAN", "starting_structure": "a calculated one from the Alexandria database"}, "ground_state": {"method": "r²SCAN", "program": "our DFT code", "energy_above_hull_meV_per_atom": 25, "magnetic_order": "none"}, "notes_on_the_results": {"notes": ["Within 1.5 eV of the Fermi level the density of states, per eV and atom and averaged over about 0.1 eV, is highest (0.60) at −0.95 eV. It stays above half of that from −2.18 to +0.93 eV, which reaches beyond those 1.5 eV. Within 1.5 eV of the Fermi level it is lowest (0.28) at +1.00 eV.", "The rest of the states lies in shells that aren't named, such as most elements' outer s, or in no orbital, as between the atoms. At the Fermi level it is so large that the named shells are a poor description. Most metals' empty p shells aren't projected on, so their neighbours' counts and shares take in part of that weight."]}, "run_times": {"this_property": ["Our DFT code, r²SCAN single point with density of states (10 atoms, 968 k-points, 6,615-point k-mesh for the density of states): 77 s on 16 vCPUs (AMD EPYC)."]}}